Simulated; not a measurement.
{"formula": "C14H8AuFeN7", "space_group": "C2/m", "property": "spin–orbit splittings at the band edges", "method": {"name": "r²SCAN with spin–orbit coupling", "program": "dft", "known_error": "In our tests on 11 semiconductors with no atom heavier than tellurium, r²SCAN's split-off energies were typically 5% under the measured ones (in Carrier and Wei, arXiv:cond-mat/0403409), while its gaps are usually too narrow, and its spin splittings have had only one test against measurement (Sakano et al., arXiv:1205.3005)."}, "notes": ["The bands, and so the gap, were made self-consistent with spin–orbit coupling, with no atom moved.", "The crystal has an inversion, which with time reversal keeps every level twofold, so no band's spins are split.", "Coordinates of k are in the reciprocal axes of the conventional cell.", "The remaining notes are on the crystal's structure and ground state.", "The gap in r²SCAN+rVV10 is typically 20 to 30% too narrow, by our tests."], "structure": {"cell": {"a": 11.238, "b": 15.065, "c": 9.977, "beta": 124.3}, "sites": [["Fe", "4i", 0.2115, 0, 0.141], ["Au", "4i", 0.1813, 0, 0.6216], ["C", "4i", 0.188, 0, 0.4293], ["C", "4i", 0.1972, 0, 0.828], ["C", "8j", 0.0158, 0.3818, 0.6832], ["C", "8j", 0.0203, 0.223, 0.6859], ["C", "8j", 0.0576, 0.3017, 0.3631], ["C", "8j", 0.1116, 0.1762, 0.0759], ["C", "8j", 0.1692, 0.228, 0.7801], ["C", "8j", 0.235, 0.3108, 0.8228], ["N", "4g", 0, 0.2327, 0], ["N", "4i", 0.2046, 0, 0.3244], ["N", "4i", 0.2127, 0, 0.9533], ["N", "8j", 0.0711, 0.0905, 0.0484], ["N", "8j", 0.1592, 0.3885, 0.7745], ["H", "8j", 0.0331, 0.1589, 0.3471], ["H", "8j", 0.0445, 0.4429, 0.3551], ["H", "8j", 0.1742, 0.303, 0.4356], ["H", "8j", 0.2368, 0.1694, 0.8244]], "relaxed_in": "r²SCAN+rVV10", "starting_structure": "a measured one from the Crystallography Open Database"}, "values": {"r²SCAN_gap_without_the_coupling_eV": 1.74, "r²SCAN_gap_with_the_coupling_eV": 1.71, "valence_top_at": "Γ", "conduction_bottom_at": "near k = (0.11, 0.96, 0.07)", "valence_spin_splitting_meV": 0, "valence_spin_splitting_coefficient_α_eV_Å": 0, "conduction_spin_splitting_meV": 0, "conduction_spin_splitting_coefficient_α_eV_Å": 0}, "ground_state": {"method": "r²SCAN+rVV10", "program": "dft", "energy_above_hull_meV_per_atom": 211, "magnetic_order": "none"}, "notes_on_the_results": {"notes": ["Without the coupling, neither edge is a threefold level that lies clear of the other bands, so no split-off energy is given.", "The remaining notes are on the crystal's structure and ground state.", "Its volume ends 6% smaller than in the measured structure from which it began. The calculation leaves out thermal and zero-point expansion."]}, "run_times": {"this_property": ["r²SCAN single point, 2 runs (62 atoms): 9 s (16 k-points) and 23 s (60 k-points) on 16 vCPUs (AMD EPYC).", "r²SCAN single point with band energies, 3 runs (62 atoms, 16 k-points): from 15 s (bands at 15 k-points) to 28 s (bands at 55 k-points) on 16 vCPUs (AMD EPYC), summing to 60 s.", "r²SCAN+SOC single point with band energies (62 atoms, 16 k-points, with a search for the band edges over many further k-points): 52 s on 16 vCPUs (AMD EPYC).", "Together these used 38 vCPU-minutes."]}}